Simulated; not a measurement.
{"formula": "PH4Cl", "space_group": "P4/nmm", "property": "relaxed structure and formation energy", "method": {"name": "r²SCAN+rVV10", "program": "dft", "known_error": "On molecular and organic crystals with hydrogen in our tests, none with a Hubbard U, it put 14 formation energies 0.1 eV per atom below their measured enthalpies, and made volumes 5% too small, on average. Its competing phases and elements may have used any of our builds. Put on one zero, their energies agreed within 0.13 meV per atom in nine of ten, but about one magnetic run in fifty ended in another state."}, "notes": ["A learned potential took the relaxation's first steps, and DFT finished it. No distortion of lower symmetry was looked for, except any that an order of spins or orbitals brings, so the crystal may be unstable against one.", "The hull is built from a list of measured and predicted phases of these elements, in the same method. Most of those were relaxed by a learned potential and then loosely by DFT, which in a few left the potential's cell as it was.", "The formation energy leaves out zero-point energy, which matters with so much hydrogen.", "The cohesive energy is relative to free atoms, and not to free molecules.", "The formation energy is relative to black P (measured enthalpies usually start from red P or else from white P, which lies higher), H₂ molecules and Cl₂ molecules.", "Our list of phases has no other structure of this formula, so none was compared.", "In a crystal of molecules, the gap in r²SCAN+rVV10 was typically 35 to 45% narrower than by G₀W₀ in our tests."], "structure": {"origin_choice": 2, "cell": {"a": 5.724, "c": 4.162}, "sites": [["P", "2a", 0.75, 0.25, 0], ["H", "8i", 0.25, 0.5516, 0.1983], ["Cl", "2c", 0.25, 0.25, 0.6189]], "relaxed_in": "r²SCAN+rVV10", "before_relaxation": {"source": "a calculated one, made by putting other elements into a structure from the Materials Project or the Crystallography Open Database and relaxing it with the learned potential PET-OMat", "space_group": "P4/nmm", "origin_choice": 2, "cell": {"a": 5.884, "c": 4.196}, "sites": [["P", "2a", 0.75, 0.25, 0], ["H", "8i", 0.25, 0.5545, 0.1968], ["Cl", "2c", 0.25, 0.25, 0.5991]]}}, "values": {"formation_energy_eV_per_atom": -0.321, "energy_above_hull_meV_per_atom": 0, "cohesive_energy_eV_per_atom": 2.69, "band_gap_eV": 4.97, "gap_is_direct": true, "least_direct_gap_eV": 4.97, "density_g_per_cm3": 1.72, "volume_Å3_per_atom": 11.36, "magnetic_order": "none", "dimensions_of_bonding": 0, "is_polar": false, "nearest_neighbours_Å": {"P–H": 1.4, "H–Cl": 2.46}, "neighbours": {"P": "4 H at 1.40 Å", "H": "1 P at 1.40 Å", "Cl": "4 H at 2.46 Å"}, "lowest_mixture_of_other_formulas": [{"formula": "PH3", "space_group": "Pnma", "share_of_atoms": 0.667, "formation_energy_eV_per_atom": -0.027, "structure_is_from": "our own calculations"}, {"formula": "HCl", "space_group": "Cmc2_1", "share_of_atoms": 0.333, "formation_energy_eV_per_atom": -0.632, "structure_is_from": "the Materials Project"}], "energy_above_that_mixture_meV_per_atom": -92}, "measured": ["Measured on PH4Cl (phase not stated): formation enthalpy -145.2 kJ/mol, or -0.2508 eV/atom (298.15 K).", "Measured on PH4Cl (phase not stated): formation enthalpy -145.2 kJ/mol (298.15 K)."], "notes_on_the_results": {"notes": ["The strongest bonds, judged by their lengths, form separate PH₄ groups and single Cl atoms, and the shortest contact between those is H–H at 2.44 Å. That joins two of one kind of part, and not parts of different kinds. Between atoms other than H it is P–Cl at 3.27 Å.", "The relaxed crystal is itself among the listed phases, one built by analogy with a form of PH₄Br.", "No moments survive from a start with parallel spins.", "The band gap is direct, at A."]}, "run_times": {"relaxation_and_ground_state": ["r²SCAN+rVV10 single point (12 atoms, 72 k-points, spin-polarised): 7 s on 4 vCPUs (Intel Xeon).", "r²SCAN+rVV10 relaxation (12 atoms, 72 k-points, 8 steps): 11 s on 4 vCPUs (Intel Xeon).", "r²SCAN+rVV10 relaxation (12 atoms, 300 k-points, 2 steps): 7 s on 16 vCPUs (Intel Xeon).", "r²SCAN+rVV10 single point with band energies, 2 runs (12 atoms, 72 k-points): 4 s (bands at 3 k-points) and 6 s (bands at 68 k-points) on 4 vCPUs (Intel Xeon).", "Together these used 3.7 vCPU-minutes."]}}